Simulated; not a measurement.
{"material": "amorphous Sn₁₁Te₈₉", "nominal_atomic_percent": {"Sn": 11.0, "Te": 89.0}, "how_its_cells_were_made": "A learned potential (a NEP) cooled 6 melts of about 100 atoms (starting temperature 1200 K) at 0.7 K/ps, under 0.3 GPa, and another, PET-MAD, annealed them. VASP, in r²SCAN+rVV10 without spin, then relaxed each glass's atoms and volume at 0 K. The melts were cooled under a load, which was chosen to bring six trial glasses near their measured densities. So fast a quench leaves more disorder than a real glass has, and the composition may really crystallise or unmix.", "cell": "Number 5 of 6. One cell's values scatter about the glass's.", "atoms_in_the_cell": {"Sn": 11, "Te": 89}, "structure": {"method": "A learned potential's quench, last relaxed in r²SCAN+rVV10 by our DFT code.", "cubic_cell_side_angstrom": 15.181, "positions_angstrom": {"Sn": [[3.62, 7.99, 2.31], [4.09, 14.12, 11.78], [5.42, 13.95, 3.52], [7.66, 11.92, 13.2], [4.35, 3.39, 11.32], [7.57, 0.6, 12.39], [0.72, 7.16, 10.39], [9.36, 3.2, 0.62], [7.86, 14.42, 8.54], [5.21, 3.69, 3.19], [0.37, 11.85, 11.33]], "Te": [[12.05, 4.44, 7.2], [6.59, 12.08, 10.32], [14.64, 1.25, 5.46], [5.64, 0.93, 10.03], [1.86, 12.78, 13.69], [4.04, 10.99, 9.28], [1.83, 13.74, 9.36], [10.2, 0.76, 14.3], [3.55, 3.95, 0.7], [9.14, 14.2, 1.26], [1.94, 13.41, 6.14], [14.65, 1.68, 2.68], [9.95, 10.17, 11.54], [8.81, 7.97, 13.09], [13.64, 14.41, 11.81], [8.08, 7.14, 6.6], [9.67, 12.42, 7.18], [5.52, 13.87, 6.47], [2.38, 1.44, 12.58], [13.7, 12.97, 1.38], [9.3, 1.76, 7.99], [14.84, 4.36, 10.5], [6.01, 2.76, 13.86], [7.29, 5.66, 2.35], [7.86, 0.84, 4.14], [4.54, 9.8, 5.64], [11.8, 5.23, 0.04], [0.36, 7.02, 7.49], [12.91, 8.62, 2.22], [0.91, 5.6, 2.07], [6.23, 7.98, 4.12], [4.56, 8.35, 8.23], [9.13, 2.78, 10.55], [13.83, 10.69, 6.91], [12.0, 1.57, 6.6], [14.77, 4.09, 7.67], [11.9, 11.38, 3.82], [8.18, 9.48, 9.56], [2.27, 8.74, 14.81], [11.19, 5.23, 12.4], [12.53, 4.68, 3.07], [3.19, 1.13, 0.62], [7.94, 10.09, 1.76], [12.5, 14.14, 9.24], [1.45, 4.21, 4.46], [6.96, 11.38, 6.14], [8.11, 4.49, 13.36], [9.59, 9.88, 4.2], [6.71, 5.27, 10.29], [0.23, 10.42, 0.98], [13.1, 8.31, 10.6], [6.61, 2.82, 5.8], [1.15, 9.84, 7.61], [1.37, 10.32, 3.57], [10.92, 7.07, 3.65], [9.25, 13.64, 11.1], [5.2, 5.2, 7.78], [6.93, 1.64, 1.46], [3.38, 5.96, 12.75], [4.12, 1.52, 6.47], [13.7, 10.11, 13.3], [14.37, 13.56, 5.89], [9.84, 11.61, 0.34], [10.89, 13.78, 5.05], [10.0, 7.59, 0.4], [0.06, 14.57, 14.8], [12.36, 7.43, 7.97], [5.92, 14.01, 14.17], [0.41, 4.54, 13.52], [5.41, 6.43, 0.43], [14.86, 7.55, 3.85], [9.67, 6.92, 9.0], [2.79, 4.47, 9.05], [4.24, 10.6, 0.86], [6.25, 9.56, 14.34], [14.87, 7.01, 14.61], [10.54, 2.76, 3.31], [9.04, 4.87, 5.24], [3.78, 5.7, 4.89], [3.54, 1.13, 3.69], [11.73, 2.51, 12.17], [13.7, 2.72, 14.53], [12.7, 11.36, 9.48], [12.35, 0.22, 2.23], [5.14, 7.49, 11.24], [12.06, 12.36, 13.01], [2.99, 10.2, 11.73], [2.42, 13.0, 3.37], [0.94, 1.06, 10.16]]}}, "density": {"method": "The volume that VASP's r²SCAN+rVV10 gave after the learned potential's quench.", "known_error": "It was about 4% under the measured density in 32 chalcogenide glasses and films.", "g_per_cm3": 6.01}, "thermal_conductivity": {"method": "Calculated by the harmonic theory of Allen and Feldman, in r²SCAN+rVV10 without spin, by our plane-wave PAW DFT code. That relaxed the cell's atoms again at its volume, to 0.003 eV/Å, and found its force constants by perturbation theory, at 300 eV and Γ. They were interpolated to 4×4×4 wavevectors. The long-ranged forces of the Born charges are left out in this cell, where the filled and empty levels at that k-point, which may be a defect's, lie within 0.5 eV, and the levels there are smeared by 0.05 eV. A mode's diffusivity sums its couplings to the others by the heat flux, and we gave that sum's delta function a Gaussian's standard deviation of 0.26 meV, which is four spacings of the lower half of the modes. The modes have Bose–Einstein statistics, and the structure is frozen at every temperature. Anharmonicity, the long free paths of sound waves, any electrons' heat and a film's interfaces are left out.", "known_error": "It usually reads low, and it failed its check on changes. For about 35 chalcogenide glasses and films at room temperature, it gave a median of about 0.75 of the measured value, and 0.6 to 1.15 for eight in ten. Most bulk selenides read about 0.7, as did Ge₂Sb₂Te₅, the best-measured film, while one laboratory's films and two Te-rich glasses mostly read high. It followed the changes among bulk Ge–Ga–Se glasses, but among like tellurides it did worse than assuming none. Other temperatures are unchecked, and many such glasses soften or crystallise below 600 K.", "cautions": ["Some of these results are doubtful; see the notes after them."], "at_300_k_w_per_m_k": 0.166, "along_x_y_and_z_at_300_k_w_per_m_k": [0.16, 0.173, 0.164], "by_temperature_w_per_m_k": {"100 K": 0.157, "150 K": 0.162, "200 K": 0.164, "250 K": 0.165, "300 K": 0.166, "400 K": 0.166, "500 K": 0.167, "600 K": 0.167}, "notes_on_the_results": {"cautions": ["In this cell, some interpolated modes away from Γ are imaginary, and are left out."]}}, "run_times": ["r²SCAN+rVV10 relaxation, perturbation theory and Allen–Feldman sums in our DFT code (100 atoms): 3,723 s on 16 vCPUs (AMD EPYC)."]}